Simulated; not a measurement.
{"formula": "Hg3AsS4Br", "space_group": "P6_3mc", "property": "band gap under pressure", "method": {"name": "r²SCAN, from cells of slightly less and more volume with the shape and atoms relaxed, at 0 K", "program": "dft", "known_error": "In our tests of r²SCAN on nine mostly stiff crystals without moments, the gap's dE/d ln V was on average 1.0 eV from the measured one and its dE/dP 7 meV per GPa, though a soft crystal's error per GPa can be many times that."}, "notes": ["The slopes leave out spin–orbit coupling, which can change them.", "The remaining notes are on the crystal's structure and ground state.", "The gap in r²SCAN is typically 20 to 30% too narrow, by our tests."], "caution": "Some of these results are doubtful; see the notes after them.", "structure": {"cell": {"a": 7.505, "c": 9.626}, "sites": [["Hg", "6c", 0.496, 0.504, 0], ["As", "2a", 0, 0, 0.0128], ["S", "2b", "1/3", "2/3", 0.1328], ["S", "6c", 0.1492, 0.8508, 0.3874], ["Br", "2b", "1/3", "2/3", 0.7174]], "relaxed_in": "r²SCAN", "starting_structure": "a measured one from the Crystallography Open Database"}, "values": {"gap_slope_with_pressure_meV_per_GPa": -54.1, "gap_slope_with_log_volume_eV": 1.12, "least_direct_gap_slope_with_log_volume_eV": 0.81, "hydrostatic_bulk_modulus_GPa": 20.8}, "ground_state": {"method": "r²SCAN", "program": "dft", "energy_above_hull_meV_per_atom": 8, "band_gap_eV": 1.8, "band_gap_with_spin_orbit_eV": 1.78, "magnetic_order": "none"}, "notes_on_the_results": {"notes": ["With 2% less and more volume (steps of 0.02 in ln V), and the shape and atoms relaxed, the pressure changes by +0.46 and −0.37 GPa, which is a bulk modulus of 20.8 GPa. Each 1% of volume changes a by 0.07% and c by 0.85%.", "The r²SCAN gap changes by −23 meV when squeezed and by +22 meV when stretched, so dE/d ln V is 1.12 eV and dE/dP is −54.1 meV per GPa.", "The least direct gap changes by −15 meV when squeezed and by +17 meV when stretched, so its dE/d ln V is 0.81 eV and its dE/dP is −38.8 meV per GPa.", "A slope of under 1 eV in the volume is within the method's error, so even its sign is unsure."]}, "run_times": {"this_property": ["r²SCAN relaxation in a fixed cell, 5 runs (18 atoms, 100 k-points): from 17 s (3 steps) to 25 s (5 steps) on 16 vCPUs (AMD EPYC), summing to 1.8 min.", "r²SCAN single point with band energies, 3 runs (18 atoms, 3×3×3 k-mesh): from 9 s (bands at 28 k-points) to 12 s (bands at 27 k-points) on 16 vCPUs (AMD EPYC), summing to 33 s.", "Together these used 37 vCPU-minutes."]}}